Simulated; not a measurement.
{"formula": "Y3MgAg3In2", "space_group": "Amm2", "property": "Bader charges", "method": {"name": "r²SCAN, with Bader's analysis of the density", "program": "our DFT code", "known_error": "In our tests on over 100 crystals, our DFT code's and VASP's mean charges of an element differed by 0.01 e in the median, and by about 0.3 e at most, in perchlorates, where our DFT code's match a calculation with all the electrons."}, "notes": ["Sites are numbered by element in the order of the structure's list, and are given only where an element's atoms differ by 0.05 e or more.", "A Bader charge is not an oxidation state: in a salt it's usually smaller, and in an alloy it also counts how the atoms share the space.", "Our own script averages the atoms' charges, and gives any maximum of the density on a bond between two like atoms of a non-metal or metalloid to those atoms.", "Electrons between the atoms, as in an electride, count as an atom's unless the density has a maximum there."], "structure": {"cell": {"a": 4.103, "b": 13.32, "c": 7.667}, "sites": [["Y", "2a", 0, 0, 0], ["Y", "4d", 0, 0.2071, 0.3907], ["Mg", "2b", 0.5, 0, 0.3462], ["Ag", "2a", 0, 0, 0.5871], ["Ag", "4e", 0.5, 0.1636, 0.0958], ["In", "4e", 0.5, 0.1276, 0.7171]], "relaxed_in": "r²SCAN", "starting_structure": "a calculated one from the Open Quantum Materials Database"}, "values": {"mean_charges_e": {"Y": 1.63, "Mg": 1.35, "Ag": -1.71, "In": -0.56}, "charges_of_unlike_sites_e": {"Ag1": -1.54, "Ag2": -1.79}, "mean_basin_volumes_Å3": {"Y": 17.5, "Mg": 8.4, "Ag": 31.2, "In": 27.5}}, "ground_state": {"method": "r²SCAN", "program": "our DFT code", "energy_above_hull_meV_per_atom": 7, "magnetic_order": "none"}, "run_times": {"this_property": ["Our DFT code, r²SCAN single point with Bader charges (9 atoms, 480 k-points): 56 s on 4 vCPUs (AMD EPYC)."]}}